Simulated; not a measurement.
{"fragment": "C2H6", "formula": "C2H6", "face": "tetragonal MoSi₂(112)", "about": "Part of a network of reactions for the thermal atomic layer deposition of MoSi2 on itself. The slab was cut from the crystal at rev-vdW-DF2's lattice (a = 3.215, c = 7.867 Å), and is 8.3 Å thick, with its lowest 57% of atoms held and Si outermost. In rev-vdW-DF2 it had the lowest surface energy of 19 endings of 9 low-index faces that aren't polar, each in its smallest cell, at chemical potentials midway between those of the film's equilibria with its two neighbouring solids. In rev-vdW-DF2's tests of this slab with Cl, CO and an adatom, a finer k-mesh than the energies' moved an energy of adsorption by up to 0.02 eV (1.8%), a wider cell (where the site was the same) by 0.03 eV (2.3%), and more held layers by 0.09 eV (7.4%), where the percentages are of those energies' mean size. Its outer atoms shift off their symmetric places, in patterns that lie within 0.02 eV a cell of one another. The film is taken to be this form of the crystal, though it may grow in another, or be amorphous.", "method": "Plane-wave PAW DFT. rev-vdW-DF2 made the structures and vibrations, from starts that learned potentials proposed, and r²SCAN+rVV10, optB88-vdW and RPBE are single points on those structures. optB88-vdW is close kin to rev-vdW-DF2, so their agreement shows little, and RPBE has no dispersion, so it binds large fragments too weakly. A star marks what is adsorbed. Each fragment is alone in its cell on a clean face, where a film that grows is crowded and rough. Energies are electronic, with no zero-point energy unless they say so. The slab is Mo24Si60, with its lowest 48 atoms held, in a cell of 1.24 nm² by 25 Å, with a dipole correction. Its k-mesh is 2×2 shifted for structures and 3×3 for energies, which are extrapolated from a Gaussian smearing of 0.2 eV. Each energy had a search for lower electronic states. rev-vdW-DF2's also tested for a magnet, and the other methods have spin only where it found one. Free molecules and solids were relaxed in rev-vdW-DF2 too, in cells and meshes of their own, and each method has one cutoff for them and the slab. Atoms count as bonded within 1.22 times the sum of their covalent radii plus 0.1 Å, and hollows of different stacking aren't told apart. Wavenumbers are with the slab held still, so by the reduced mass the stretch of a bond to one of its atoms is too low, by up to about half where that atom is much the lighter.", "search": "The learned potential PET-MAD relaxed 40 starts, which were made by docking it at random sites. It then tried 16 changes to the lowest. Another learned potential relaxed 96 more starts. DFT relaxed 5 of the proposed structures.", "known_errors": ["Against 9 binding energies of H, O and small molecules on Ru, Rh and Ir, derived from measurements, the mean absolute error was 0.33 eV (29% of the mean size) in rev-vdW-DF2, 0.49 (43%) in r²SCAN+rVV10, 0.33 (29%) in optB88-vdW and 0.29 (25%) in RPBE. In rev-vdW-DF2, all of them were too strong. RPBE's error is mostly that of NH₃ and two alkanes, which it binds too weakly or not at all. In rev-vdW-DF2, 7 differences between them of over 0.2 eV (0.61 on average) were 25% off, and 100% had the right sign. So rev-vdW-DF2 missed our pass mark (0.2 eV and 25%, with differences under 50% off and 85% right in sign). Trends between faces are barely tested. No measured case had a halogen, a precursor or a large ligand, or was on Mo or a compound.", "A random 75 early fragments were searched again, about three times as hard and from another seed. In rev-vdW-DF2 that found a state over 0.1 eV lower (3% of a mean formation energy) in 6 of them, by at most 0.8 eV. The larger ones among them had had about 50 to 65 starts on PET-MAD, where later ones have 112."], "adsorption_energy_eV": {"reaction": "C2H6(g) → C2H6*", "rev-vdW-DF2": -0.24, "r²SCAN+rVV10": -0.24, "optB88-vdW": -0.29, "RPBE": 0.12, "range": "0.41 eV, 184% of their mean size (0.05 eV without RPBE)", "signs": "differ, but only by RPBE's"}, "formation_energy_eV": {"reaction": "2 CH4(g) → C2H6* + H2(g)", "rev-vdW-DF2": 0.48, "r²SCAN+rVV10": 0.56, "optB88-vdW": 0.42, "RPBE": 0.94, "range": "0.52 eV, 87% of their mean size (0.14 eV without RPBE)", "signs": "agree"}, "desorption": {"about": "Whole, by detailed balance with an ideal gas, assuming that every collision sticks with no barrier, on 15 sites a nm². It may react sooner. The adsorbate's atoms vibrate harmonically on a rigid slab, with imaginary modes and those under 50 cm⁻¹ raised to that, which understates the entropy of what is loosely bound.", "°C": [200, 300, 400], "rev-vdW-DF2_zero_point_change_on_adsorbing_eV": 0.01, "free_energy_of_adsorption_at_10_Pa_eV": {"rev-vdW-DF2": [0.72, 0.9, 1.08], "r²SCAN+rVV10": [0.71, 0.9, 1.08], "optB88-vdW": [0.66, 0.84, 1.03]}, "log10_rate_constant_per_s": {"rev-vdW-DF2": [11.8, 12.0, 12.2], "r²SCAN+rVV10": [11.7, 12.0, 12.2], "optB88-vdW": [11.2, 11.6, 11.8], "range": [0.6, 0.4, 0.4]}, "unbound_at_this_structure_or_too_weakly_bound_for_a_rate_in": ["RPBE"]}, "in_rev-vdW-DF2": {"bonded": "no bond to the slab", "bonds_to_the_slab_Å": "none, and the nearest contact is 3.12 Å", "own_bonds_Å": {"C1–H2": 1.1, "C1–H3": 1.1, "C1–H4": 1.1, "C1–C5": 1.53, "C5–H6": 1.1, "C5–H7": 1.1, "C5–H8": 1.1}, "bader_charge_e": -0.03, "bader_charges_e": {"C1": 0.03, "H2": -0.02, "H3": -0.02, "H4": -0.01, "C5": 0.03, "H6": -0.01, "H7": -0.02, "H8": -0.01}, "work_function_eV": {"clean": 4.58, "with_it": 4.53}, "largest_move_of_a_slab_atom_Å": 0.01, "wavenumbers_cm-1": "36i 29 45 69 85 91 306 797 799 984 1175 1178 1358 1366 1439 1442 1448 1448 2924 2932 2974 2978 3004 3006", "structure_Å": "C1 0.00 0.00 3.26; H2 -0.65 0.82 2.91; H3 0.96 0.09 2.72; H4 0.20 0.17 4.32; C5 -0.65 -1.36 3.01; H6 0.00 -2.18 3.35; H7 -0.86 -1.52 1.94; H8 -1.61 -1.45 3.55"}, "run_times": ["a search for a fragment's poses with the learned potential PET-MAD (92 atoms): 138 s on 16 vCPUs (AMD EPYC).", "relaxations with a learned potential, and not DFT (92 atoms): 15 s on one shared H100.", "rev-vdW-DF2 relaxation of a slab, 6 runs (84 to 92 atoms): 23 to 307 s each on 16 vCPUs (AMD EPYC).", "rev-vdW-DF2 single point on a slab, with a search for lower electronic states, 3 runs (84 to 92 atoms): 16 to 355 s each on 16 vCPUs (AMD EPYC).", "r²SCAN+rVV10 single point on a slab, with a search for lower electronic states, 2 runs (84 to 92 atoms): 92 to 112 s each on 16 vCPUs (AMD EPYC).", "optB88-vdW single point on a slab, with a search for lower electronic states, 2 runs (84 to 92 atoms): 29 to 66 s each on 16 vCPUs (AMD EPYC).", "RPBE single point on a slab, with a search for lower electronic states, 2 runs (84 to 92 atoms): 41 to 45 s each on 16 vCPUs (AMD EPYC).", "rev-vdW-DF2 force constants of an adsorbate by finite differences in the DFT code, 2 runs (92 atoms): 403 to 420 s each on 16 vCPUs (AMD EPYC)."]}